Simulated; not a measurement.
{"material": "amorphous Al₇₅Ba₂₅ oxide", "family": "silicate glasses and oxynitrides", "design": {"base": "Al", "second": "Ba", "second_percent": 25, "third": null, "third_percent": 0, "fourth": null, "fourth_percent": 0, "nitrogen": 0}, "nominal_atomic_percent": {"Al": 31.58, "Ba": 10.53, "O": 57.89}, "method": "The learned potential PET-MAD-S 1.6 cooled 6 melts of about 101 atoms (starting temperature 3600 to 4400 K) at 79 to 96 K/ps, with its pressure corrected to DFT's, to 45% of their starting temperature, and then to 300 K in a few ps. r²SCAN+rVV10 then relaxed each glass's atoms and volume at 0 K. Springs kept the hot anions from pairing. So fast a quench leaves more disorder than a real glass has, and the composition may really crystallise or unmix. VASP then calculated the cells in r²SCAN+rVV10 at one k-point, without spin. A cell counts as relaxed if no force is over 0.15 eV/Å. A learned potential proposes how the ions follow a strain or a field, and directions in which it slides are pinned. That can leave one cell's modulus a fifth too high. The moduli are Voigt's averages, an upper bound. Neighbours are counted within 1.32 times the cation's usual distance to its three nearest anions, and their means are over the cations. The mean bond length averages each kind of bond's median. The formation energy is from the elements' crystals and molecules, whose runs had their own cutoff and k-meshes, with no correction. The electrons' responses are plain r²SCAN's. The spectrum is of independent electrons on a finer mesh, with the empty bands raised by HSE06's shift. Tauc's line is fitted where α is 30,000 to 200,000 per cm, and no gap is given where it ends well below the cells' lowest transitions. The index is at 633 nm, from ε∞ in a finite field, with that spectrum's dispersion.", "check_against_measurements": {"summary": "Against measurements on dense films and bulk glasses of oxides and oxynitrides, this method's mean error, and its root-mean-square error in a change, were: density 1% low and 5% (45 cases); Young's modulus 18% low and 21% (29 cases); index 1% high and 3% (34 cases); dielectric constant κ 3% low and 37% (76 cases); Tauc gap 13% low and 23% (31 cases, and 1 with no value). Over amorphous materials of all sorts, they were 1% high and 2% for 50 bond lengths, and 1% high and 13% for 53 coordination numbers. No formation energy or thermal conductivity was compared.", "properties": {"density": {"bar": "met", "least_change_taken_as_resolved": "12%"}, "Young's modulus": {"bar": "missed, with an error in a change of 21% (23% among films), against a bar of 11% and 64% for predicting no change", "least_change_taken_as_resolved": "26%"}, "refractive index": {"bar": "missed, with an error in a change of 4.1% among films, against a bar of 3.5% and 19% for predicting no change", "least_change_taken_as_resolved": "7%"}, "dielectric constant κ": {"bar": "missed, with an error in a change of 37% (45% among films), against a bar of 15% and 90% for predicting no change", "least_change_taken_as_resolved": "57%"}, "Tauc gap": {"bar": "missed, with an error in a change of 23%, against a bar of 9% and 39% for predicting no change", "least_change_taken_as_resolved": "26%"}, "mean bond length": {"bar": "missed, with an error in a change of 2.7% among films, against a bar of 2% and 22% for predicting no change", "least_change_taken_as_resolved": "4%"}, "mean coordination number": {"bar": "missed, with an error in a change of 13% (15% among films), against a bar of 10% and 69% for predicting no change", "least_change_taken_as_resolved": "17%"}}}, "density_g_per_cm3": {"mean": 3.798, "standard_error": 0.026, "cells": 6}, "youngs_modulus_gpa": {"mean": 83.121, "standard_error": 2.946, "cells": 6}, "refractive_index": {"mean": 1.693, "standard_error": 0.008, "cells": 4}, "static_dielectric_constant": {"mean": 10.173, "standard_error": 0.564, "cells": 4}, "tauc_gap_ev": {"mean": 5.538, "standard_error": 0.027, "cells": 4}, "mean_coordination": {"mean": 5.074, "standard_error": 0.036, "cells": 6}, "mean_bond_length_angstrom": {"mean": 2.184, "standard_error": 0.007, "cells": 6}, "formation_energy_ev_per_atom": {"mean": -3.247, "standard_error": 0.009, "cells": 6}, "reuss_lower_bound_on_youngs_modulus_gpa": 75.34, "neighbours": {"Al": {"O": {"number": 4.146, "median_distance_angstrom": 1.772}}, "Ba": {"O": {"number": 7.859, "median_distance_angstrom": 2.836}}, "O": {"Al": {"number": 2.261, "median_distance_angstrom": 1.772}, "Ba": {"number": 1.429, "median_distance_angstrom": 2.836}}}, "spectrum": {"note": "Near and below the gap it includes the defect states that so fast a quench leaves.", "photon_energy_ev": [4.5, 5.0, 5.5, 6.0, 6.5, 7.0, 7.5, 8.0, 8.5], "epsilon_2": [0.001, 0.005, 0.035, 0.131, 0.318, 0.602, 1.054, 1.492, 1.986]}, "notes_on_the_results": {"remarks": ["HSE06's highest filled and lowest empty levels at Γ, which may be a defect's, lie 4.38, 5.06, 5.12, 5.14 eV apart in the cells. It puts the six levels on each side of the gap 1.06 eV further apart, on average, than r²SCAN does.", "Tauc's line is fitted to the cells' mean r²SCAN spectrum of independent electrons, raised by that much, where α is 30,000 to 200,000 cm⁻¹. α first reaches 10,000 cm⁻¹ at 5.75 eV and 100,000 cm⁻¹ at 7.00 eV.", "The cells' own indices are 1.671, 1.706, 1.701, 1.696, and those cells' mean density is 3.804 g/cm³."]}, "run_times": ["melt and quench on the learned potential PET-MAD-S 1.6 (with VASP's single points, to correct its pressure), 6 runs (100 to 102 atoms): 6,919 to 9,547 s each on 4 vCPUs (AMD EPYC).", "r²SCAN+rVV10 relaxation in VASP, 6 runs (100 to 102 atoms): 376 to 1,545 s each on 16 vCPUs (AMD EPYC, Intel Xeon).", "r²SCAN response to a field in VASP, 4 runs (100 to 102 atoms): 933 to 1,976 s each on 16 vCPUs (AMD EPYC).", "r²SCAN+rVV10 force constants in VASP, 4 runs (100 to 102 atoms): 624 to 834 s each on 16 vCPUs (AMD EPYC).", "r²SCAN+rVV10 elastic constants in VASP, 6 runs (100 to 102 atoms): 773 to 2,609 s each on 16 vCPUs (AMD EPYC, Intel Xeon).", "HSE06 levels in VASP, 4 runs (100 to 102 atoms): 161 to 258 s each on 16 vCPUs (AMD EPYC, Intel Xeon).", "r²SCAN optical spectrum in VASP, 4 runs (100 to 102 atoms): 402 to 875 s each on 16 vCPUs (AMD EPYC, Intel Xeon)."]}